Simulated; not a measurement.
{"formula": "LiInP2O7", "space_group": "P2_1", "property": "elastic stiffness", "method": {"name": "r²SCAN, from the stresses under strains of about 1% with the atoms relaxed, at 0 K", "program": "dft", "known_error": "In our tests of r²SCAN on semiconductors and insulators without moments, the bulk modulus was typically 6% from the measured one (167 crystals), and the shear modulus 4%, mostly too high (57)."}, "notes": ["The constants are the independent ones, in Voigt's notation, with x along a and y in the plane of a and b.", "The first three moduli are a polycrystal's, as Hill's means of Reuss's and Voigt's bounds, and they give the sound speeds and the Debye temperature. The hydrostatic bulk modulus is a single crystal's, in the limit of zero pressure. The minimum conductivity is Cahill's estimate of what vibrations alone would carry in the same solid fully disordered, at high temperature, and isn't the crystal's.", "An elastically stable crystal can still have unstable vibrations.", "The remaining notes are on the crystal's structure and ground state.", "The gap in r²SCAN is typically 20 to 30% too narrow, by our tests."], "values": {"bulk_modulus_GPa": 60.6, "shear_modulus_GPa": 39.3, "young_modulus_GPa": 97.0, "poisson_ratio": 0.23, "elastically_stable": true, "elastic_constants_GPa": {"C11": 115, "C12": 39.3, "C13": 46.7, "C22": 112, "C23": 50.0, "C33": 117, "C44": 49.0, "C55": 35.1, "C66": 55.3, "C15": -25.6, "C25": -23.3, "C35": -20.6, "C46": -9.3}, "density_g_per_cm3": 3.53, "hydrostatic_bulk_modulus_GPa": 52.7, "bulk_modulus_bounds_GPa": [52.7, 68.4], "shear_modulus_bounds_GPa": [36.9, 41.7], "universal_anisotropy_index": 0.95, "bulk_over_shear_modulus": 1.54, "young_moduli_along_x_y_z_GPa": [85.2, 82.8, 84.9], "linear_compressibilities_along_x_y_z_per_TPa": [7.15, 6.78, 5.04], "longitudinal_sound_speed_km_per_s": 5.66, "transverse_sound_speed_km_per_s": 3.34, "mean_sound_speed_km_per_s": 3.7, "debye_temperature_K": 473, "minimum_lattice_thermal_conductivity_W_per_m_K": 1.3}, "measured": ["Measured: density 3.58 g/cm³ (monoclinic, calculated from lattice parameters)."], "structure": {"cell": {"a": 4.915, "b": 8.461, "c": 7.098, "beta": 109.65}, "sites": [["Li", "2a", 0.1883, 0, 0.1676], ["In", "2a", 0.2165, 0.3579, 0.2326], ["P", "2a", 0.2012, 0.0706, 0.5776], ["P", "2a", 0.4039, 0.6771, 0.0314], ["O", "2a", 0.0682, 0.5444, 0.3697], ["O", "2a", 0.1377, 0.1524, 0.3766], ["O", "2a", 0.2101, 0.8226, 0.9934], ["O", "2a", 0.2336, 0.5234, 0.0047], ["O", "2a", 0.3658, 0.9183, 0.5802], ["O", "2a", 0.3915, 0.1751, 0.0885], ["O", "2a", 0.4051, 0.1939, 0.7365]], "relaxed_in": "r²SCAN", "starting_structure": "a calculated one from the Materials Project"}, "ground_state": {"method": "r²SCAN", "program": "dft", "energy_above_hull_meV_per_atom": 0, "magnetic_order": "none"}, "run_times": {"this_property": ["r²SCAN relaxation in a fixed cell for the elastic constants, 9 runs (22 atoms, 72 k-points): from 18 s (3 steps) to 45 s (7 steps) on 16 vCPUs (AMD EPYC), summing to 4.8 min."]}}